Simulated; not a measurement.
{"formula": "U2O2Cl4F", "space_group": "Cmmm", "property": "orbital make-up of the electronic states", "method": {"name": "r²SCAN+U (U = 1 eV on uranium), with Löwdin's projections of the states", "program": "dft", "known_error": "We haven't tested it with a U on an f shell, and without a U another choice of orbitals often changes a share by 10 to 60% of itself, and typically moves a centre by 0.1 eV, or by 0.3 for an early metal's d and 0.7 for a metal's p."}, "notes": ["The DFT code projects the states on free atoms' orbitals, made orthogonal by Löwdin's method, and our own script averages over energy, so counts and shares are approximate.", "A shell's centre is the mean energy of the middle 80% of its filled states, over all its element's atoms, and its marks are the means around their 10% and 90% points. Its count includes its share of the bonds, so a formally empty shell has one too.", "What a shell has below the lowest energy that is counted, as in the 2s bands of N, O and F, is left out, so its count can be short.", "Energies are from the valence-band top, and states are counted down to −12 eV. A shell may have gaps between its marks, so its centre is a mean and needn't be a level. Weight in a distant band can pull a mark far out, and the centre too.", "The U lowers the filled states of the shell that it acts on and raises the empty ones, so these figures depend on its size.", "In reality the 5f states of U are much changed by spin–orbit coupling and by correlation, which are left out, so their figures are only a rough guide.", "The shares of the highest filled and the lowest empty state are means over any states that are degenerate with them. Those within 0.3 eV can differ, since a flatter band nearby can outweigh that state.", "The rest of the states lies in shells that aren't named, such as most elements' outer s, or in no orbital, as between the atoms. Most metals' empty p shells aren't projected on, so their neighbours' counts and shares take in part of that weight.", "The d shell of U is wide enough to take in part of the neighbours' states, so its weight in the filled states can be too high.", "The remaining notes are on the crystal's structure and ground state.", "The ground state's moments on uranium are the spins alone, without the orbital moments that spin–orbit coupling brings. The real moments on uranium, and their order, may be quite different, or they may vanish.", "In our tests on UO₂, CeO₂ and CeF₃, the gap in r²SCAN+U was about 1 to 3 eV too narrow (against the measured gaps in Chen and Kaltsoyannis, J. Phys. Chem. C 126, 11426, 2022; Lukens et al., Chemical Science, 2023; and Itoh et al., Journal of Luminescence, 2009).", "r²SCAN+U can choose the wrong magnetic order, or give one to a crystal that really has none."], "caution": "The crystal's structure or ground state is in some doubt; see the notes after the results.", "structure": {"cell": {"a": 8.4, "b": 12.581, "c": 4.12}, "sites": [["U", "4i", 0, 0.184, 0], ["O", "4j", 0, 0.1826, 0.5], ["Cl", "8p", 0.1871, 0.3691, 0], ["F", "2a", 0, 0, 0]], "relaxed_in": "r²SCAN+U (U = 1 eV on uranium)", "starting_structure": "a calculated one, made by putting other elements into a structure from the Materials Project or the Crystallography Open Database and relaxing it with the learned potential PET-OMat"}, "values": {"filled_shells": {"U 6d": {"electrons_per_atom": 1.5, "centre_eV": -4.53, "lower_mark_eV": -6.1, "upper_mark_eV": -2.9}, "U 5f": {"electrons_per_atom": 2.6, "centre_eV": -2.0, "lower_mark_eV": -4.3, "upper_mark_eV": -0.1}, "O 2p": {"electrons_per_atom": 4.4, "centre_eV": -4.22, "lower_mark_eV": -5.7, "upper_mark_eV": -3.0}, "Cl 3p": {"electrons_per_atom": 5.3, "centre_eV": -2.98, "lower_mark_eV": -4.4, "upper_mark_eV": -2.0}, "F 2p": {"electrons_per_atom": 5.4, "centre_eV": -5.49, "lower_mark_eV": -6.3, "upper_mark_eV": -3.9}}, "shares_within_0.3_eV_of_the_valence_band_top_percent": {"U 5f": 90, "Cl 3p": 4, "O 2p": 2, "U 6d": 2, "F 2p": 1, "the rest": 1}, "shares_within_0.3_eV_of_the_conduction_band_bottom_percent": {"U 5f": 86, "Cl 3p": 8, "U 6d": 2, "F 2p": 2, "O 2p": 1, "the rest": 1}, "shares_of_the_highest_filled_state_percent": {"U 5f": 88, "Cl 3p": 4, "U 6d": 3, "F 2p": 2, "O 2p": 2, "the rest": 1}, "shares_of_the_lowest_empty_state_percent": {"U 5f": 89, "Cl 3p": 8, "O 2p": 1, "U 6d": 1, "the rest": 2}}, "ground_state": {"method": "r²SCAN+U", "program": "dft", "energy_above_hull_meV_per_atom": 35, "magnetic_order": "antiferromagnetic"}, "notes_on_the_results": {"notes": ["The remaining notes are on the crystal's structure and ground state.", "An order of the f orbitals shifts atoms by up to 0.04 Å, which is averaged out in the structure that is given.", "The electrons with a U may settle in several states, and this is the lowest that a search found in this cell."]}, "run_times": {"this_property": ["r²SCAN+U single point with density of states (18 atoms, 5×5×5 k-mesh, 8×8×8 k-mesh for the density of states, spin-polarised): 2.4 min on 16 vCPUs (Intel Xeon)."]}}